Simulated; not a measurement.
{"material": "amorphous SiO₂/largely crystalline HfO₂ with an oxide layer of 75% Sr and 25% Mg", "family": "dipole layers between amorphous silica and largely crystalline hafnia", "design": {"dopant": "Mg", "codopant": "Sr", "share": 75}, "added_cations_1e14_per_cm2": {"Mg": 1.81, "Sr": 5.44}, "method": "Learned potentials made this structure. NEP89 quenched the two films, and PET-MAD relaxed them, and then, with every mass set to 25 u, melted the middle of the stack at 5000 K, held it at 3200 K for 4.5 ps, cooled it to 1400 K in 9 ps and then to 100 K, and relaxed it. r²SCAN at 500 eV (PAW, Γ point, dipole correction) then relaxed it for up to 12 steps, towards 0.12 eV/Å. Atoms tagged 0 stayed where the potentials put them, and those tagged 2 moved as one body. The undoped stacks' and crystalline oxides' values were calculated beforehand in the DFT code, with the same PAW files. A threshold shift is the vacuum step of a blank, which is the same stack with a layer of HfO₂, less this stack's.", "check_against_measurements": "This method missed its check: for six elements, differences between mean shifts were 0.32 V off, where 0.25 was allowed and predicting no change gives 0.44. That supports a large change's direction, and not its size. The other quantities are unchecked. Measured with Sr alone, in other stacks: the most negative of five caps of unknown dose (Kirsch et al., Applied Physics Letters, 2008), whose shifts were 0.25 to 0.6 V in size (Sivasubramani et al., VLSI Symposium 2007).", "limits": "There is no silicon channel, gate metal or fixed charge, and the layer was put at the interface by hand. The potentials have no explicit long-range electrostatics. PET-MAD's energies favour large dipoles more than r²SCAN's do, so it probably exaggerates differences between layers. The slab's free faces can set its gap. The melt's height is fixed by an assumed volume for each oxide, which the added thickness mostly repeats.", "note": "This is one small glass. Its step scatters from glass to glass by 0.6 to 1.2 V, depending on the layer, so only the mean of many is a prediction. A state's shares are as the DFT code divides it among the atoms, and another division would give other shares.", "zero_of_the_shifts": "The blank only adds HfO₂ to HfO₂, which should shift nothing, yet its vacuum step lies 0.26 ± 0.05 V from that of the stack with no layer, for an unknown cause. So the zero of these shifts is unsure by about that much, and those from the blank were mostly more negative than the measured ones.", "threshold_shift_of_all_cells_V": {"mean": -1.016, "standard_error": 0.078, "cells": 127, "mean_from_the_stack_with_no_layer": -0.744}, "r2SCAN": {"vacuum_step_hafnia_less_silica_eV": 1.683, "slab_gap_eV": 3.583, "highest_filled_state_shares": {"Si": 0.0, "O": 0.95, "Hf": 0.05, "Sr": 0.0, "Mg": 0.0}, "lowest_empty_state_shares": {"Si": 0.21, "O": 0.68, "Hf": 0.02, "Sr": 0.09, "Mg": 0.01}, "threshold_shift_V": -2.079, "largest_force_left_eV_per_angstrom": 0.045, "dopants": {"Mg": {"effective_coordination_number": 3.7, "oxygen_bond_angstrom": 1.941, "share_of_its_oxygens_on_Si": 0.62, "share_of_its_oxygens_on_Hf": 0.38}, "Sr": {"effective_coordination_number": 5.4, "oxygen_bond_angstrom": 2.523, "share_of_its_oxygens_on_Si": 0.64, "share_of_its_oxygens_on_Hf": 0.56}}, "Si_O_Si_bridges": 41, "oxygens_on_one_Si": 14, "O_O_bonds": 0}, "structure_from_the_learned_potentials": {"cell_angstrom": [10.5, 10.5, 30.0], "elements": "Si O O Si Si Si Si O O Si Si O Si O O O O O O Si O O Si O O O O Si O Si O Si O O O O O O Si O O O Si O Si O Si Si O Si O Si Si O O Si O O O O O O O Si O Si O O O O O O O O O O Hf O O O O O O Hf Hf O Hf Hf Hf Hf O Hf O O Hf Hf Hf O O O O O O Hf Hf O O O O O O O Hf O O Hf O O O O O Hf O Hf O O O O O O O Hf O Hf O Hf Hf O O O Hf O Hf Hf O O Sr O O O O Sr Sr Mg O Sr Mg Sr Sr O", "tags": "1110011111001010100011011001101010001010101110000111001010011011011101011112112112111111121112112111212211211121221112212111221212211211211122111111111111111111", "positions_angstrom": [[9.815, 9.754, 13.563], [4.528, 4.662, 10.517], [4.117, 7.195, 10.719], [3.596, 3.694, 6.674], [5.059, 10.08, 8.494], [8.732, 4.569, 11.961], [2.612, 4.751, 13.743], [8.839, 10.381, 12.246], [1.712, 5.913, 14.461], [2.975, 10.116, 13.106], [6.963, 6.134, 8.261], [6.933, 4.547, 8.552], [9.731, 9.522, 11.124], [4.485, 0.013, 5.284], [8.673, 4.19, 13.509], [4.47, 0.942, 7.798], [5.193, 1.828, 15.613], [0.477, 1.61, 7.941], [4.698, 9.013, 7.346], [1.615, 8.083, 7.133], [3.712, 5.573, 12.807], [10.303, 5.913, 9.37], [4.222, 6.594, 6.627], [10.266, 4.469, 11.411], [7.926, 3.569, 10.887], [10.227, 4.294, 7.283], [6.672, 10.283, 8.661], [4.788, 8.559, 11.153], [1.886, 3.519, 13.046], [5.058, 1.201, 6.281], [9.648, 7.005, 17.336], [3.952, 9.093, 5.882], [10.103, 10.442, 9.836], [4.401, 7.62, 5.346], [2.312, 8.982, 5.924], [0.42, 6.954, 7.061], [1.962, 0.144, 12.04], [8.428, 6.353, 7.559], [4.301, 3.25, 9.73], [5.656, 6.439, 7.369], [0.103, 8.863, 12.36], [4.059, 3.789, 8.222], [5.257, 1.492, 14.042], [3.331, 2.242, 10.402], [7.214, 3.278, 9.44], [4.502, 2.638, 5.83], [7.608, 0.792, 7.762], [0.862, 3.185, 7.758], [8.03, 2.126, 8.633], [7.594, 7.38, 10.904], [4.177, 9.132, 12.523], [0.768, 4.91, 10.215], [9.959, 5.845, 7.8], [2.048, 3.235, 6.658], [8.812, 8.332, 10.513], [10.395, 0.1, 8.195], [6.808, 6.973, 9.586], [1.39, 3.783, 9.185], [3.802, 5.15, 6.026], [4.625, 9.668, 9.988], [3.687, 1.061, 13.6], [8.996, 0.065, 7.333], [4.512, 7.941, 15.547], [3.589, 5.749, 11.212], [0.916, 9.347, 7.934], [3.189, 8.829, 15.847], [5.818, 2.549, 9.797], [6.386, 8.293, 11.593], [6.688, 1.162, 6.446], [2.029, 5.685, 10.807], [2.917, 7.122, 7.542], [8.066, 6.103, 11.789], [4.37, 2.996, 20.228], [1.466, 3.518, 20.097], [8.991, 10.21, 19.974], [6.69, 0.3, 24.716], [5.795, 7.348, 17.132], [3.614, 10.142, 16.731], [8.619, 6.076, 23.076], [1.485, 5.948, 18.214], [6.072, 3.318, 17.674], [9.884, 4.036, 22.335], [2.858, 3.773, 17.668], [7.805, 2.709, 18.475], [8.382, 6.235, 18.845], [0.448, 8.083, 20.187], [0.101, 0.547, 18.76], [5.02, 7.043, 20.34], [0.158, 2.431, 21.371], [5.217, 5.877, 23.586], [8.629, 7.122, 20.716], [5.535, 2.345, 21.735], [3.758, 0.266, 20.664], [3.53, 9.468, 23.544], [7.003, 10.309, 20.035], [10.244, 5.998, 21.691], [7.556, 7.655, 22.37], [6.306, 5.884, 18.864], [8.775, 4.345, 17.759], [0.632, 1.961, 17.455], [6.602, 4.878, 24.56], [3.451, 4.206, 15.038], [0.322, 7.577, 22.84], [5.45, 9.919, 23.526], [3.768, 9.923, 18.88], [6.37, 8.569, 20.847], [7.363, 2.743, 22.626], [6.102, 6.16, 21.81], [6.922, 1.928, 20.108], [3.513, 7.893, 21.239], [1.941, 2.54, 22.461], [1.793, 9.764, 18.551], [2.694, 0.611, 22.289], [6.015, 7.947, 23.696], [9.962, 5.277, 19.754], [0.845, 7.9, 18.272], [9.674, 2.423, 19.512], [6.335, 0.332, 21.909], [4.575, 4.163, 22.563], [5.668, 0.123, 18.565], [3.463, 6.608, 24.088], [2.884, 4.186, 21.405], [4.491, 8.098, 18.618], [8.522, 8.637, 16.616], [8.498, 9.334, 22.987], [9.842, 0.868, 22.431], [6.22, 0.259, 13.691], [8.854, 2.464, 24.665], [7.248, 6.704, 15.865], [1.79, 5.702, 22.054], [4.41, 1.354, 23.112], [0.478, 4.018, 18.355], [8.082, 1.32, 17.146], [8.132, 0.992, 23.547], [10.052, 9.518, 17.49], [10.219, 9.399, 21.661], [8.256, 4.119, 23.761], [4.493, 5.718, 16.998], [0.993, 0.661, 20.575], [0.657, 4.364, 16.283], [2.413, 7.735, 22.844], [1.408, 9.666, 22.592], [4.563, 4.253, 18.571], [2.442, 5.525, 16.437], [6.685, 9.302, 16.262], [2.501, 9.376, 14.465], [5.883, 4.277, 15.231], [5.741, 2.769, 13.21], [2.146, 7.779, 16.555], [3.799, 5.471, 20.022], [7.488, 8.074, 18.299], [2.668, 1.969, 15.98], [9.658, 2.398, 15.431], [6.19, 0.608, 16.748], [9.032, 8.657, 14.521], [6.917, 1.257, 11.683], [2.428, 2.014, 12.017], [6.342, 8.456, 14.062], [9.806, 5.976, 14.937], [10.397, 0.468, 14.37]]}, "structure_after_r2SCAN": {"cell_angstrom": [10.5, 10.5, 30.0], "elements": "Si O O Si Si Si Si O O Si Si O Si O O O O O O Si O O Si O O O O Si O Si O Si O O O O O O Si O O O Si O Si O Si Si O Si O Si Si O O Si O O O O O O O Si O Si O O O O O O O O O O Hf O O O O O O Hf Hf O Hf Hf Hf Hf O Hf O O Hf Hf Hf O O O O O O Hf Hf O O O O O O O Hf O O Hf O O O O O Hf O Hf O O O O O O O Hf O Hf O Hf Hf O O O Hf O Hf Hf O O Sr O O O O Sr Sr Mg O Sr Mg Sr Sr O", "tags": "1110011111001010100011011001101010001010101110000111001010011011011101011112112112111111121112112111212211211121221112212111221212211211211122111111111111111111", "positions_angstrom": [[9.751, 9.791, 13.589], [4.512, 4.722, 10.52], [4.07, 7.248, 10.753], [3.596, 3.694, 6.674], [5.059, 10.08, 8.494], [8.736, 4.604, 11.961], [2.567, 4.828, 13.789], [8.79, 10.424, 12.246], [1.65, 5.976, 14.5], [2.936, 10.178, 13.154], [6.963, 6.134, 8.261], [6.933, 4.547, 8.552], [9.693, 9.562, 11.141], [4.485, 0.013, 5.284], [8.657, 4.225, 13.5], [4.47, 0.942, 7.798], [5.122, 1.878, 15.702], [0.477, 1.61, 7.941], [4.698, 9.013, 7.346], [1.615, 8.083, 7.133], [3.677, 5.644, 12.84], [10.313, 5.915, 9.362], [4.222, 6.594, 6.627], [10.259, 4.469, 11.394], [7.93, 3.604, 10.878], [10.227, 4.294, 7.283], [6.672, 10.283, 8.661], [4.757, 8.605, 11.19], [1.876, 3.622, 13.02], [5.058, 1.201, 6.281], [9.557, 7.076, 17.408], [3.952, 9.093, 5.882], [10.099, 10.447, 9.83], [4.401, 7.62, 5.346], [2.312, 8.982, 5.924], [0.42, 6.954, 7.061], [1.934, 0.21, 12.077], [8.428, 6.353, 7.559], [4.3, 3.294, 9.756], [5.656, 6.439, 7.369], [0.063, 8.918, 12.38], [4.059, 3.789, 8.222], [5.199, 1.555, 14.133], [3.336, 2.292, 10.446], [7.217, 3.283, 9.445], [4.502, 2.638, 5.83], [7.608, 0.792, 7.762], [0.862, 3.185, 7.758], [8.03, 2.126, 8.633], [7.567, 7.413, 10.91], [4.156, 9.214, 12.545], [0.771, 4.912, 10.218], [9.959, 5.845, 7.8], [2.048, 3.235, 6.658], [8.774, 8.378, 10.518], [10.395, 0.1, 8.195], [6.808, 6.99, 9.575], [1.39, 3.783, 9.185], [3.802, 5.15, 6.026], [4.612, 9.676, 9.981], [3.641, 1.121, 13.662], [8.996, 0.065, 7.333], [4.442, 8.054, 15.619], [3.565, 5.794, 11.246], [0.916, 9.347, 7.934], [3.096, 8.907, 15.909], [5.814, 2.581, 9.821], [6.35, 8.292, 11.617], [6.688, 1.162, 6.446], [2.019, 5.716, 10.79], [2.917, 7.122, 7.542], [8.075, 6.132, 11.763], [4.24, 3.074, 20.302], [1.352, 3.582, 20.174], [8.862, 10.289, 20.044], [6.541, 0.376, 24.801], [5.701, 7.432, 17.212], [3.47, 10.225, 16.801], [8.471, 6.153, 23.161], [1.392, 6.019, 18.272], [5.975, 3.416, 17.766], [9.735, 4.112, 22.42], [2.789, 3.857, 17.737], [7.7, 2.805, 18.581], [8.278, 6.317, 18.938], [0.31, 8.155, 20.246], [-0.009, 0.614, 18.864], [4.883, 7.131, 20.43], [0.016, 2.508, 21.476], [5.069, 5.953, 23.671], [8.494, 7.194, 20.804], [5.386, 2.427, 21.833], [3.627, 0.334, 20.748], [3.382, 9.544, 23.629], [6.88, 10.406, 20.138], [10.096, 6.069, 21.796], [7.408, 7.731, 22.455], [6.196, 5.982, 18.957], [8.675, 4.432, 17.835], [0.551, 2.032, 17.56], [6.453, 4.954, 24.645], [3.379, 4.269, 15.09], [0.173, 7.654, 22.925], [5.301, 9.995, 23.611], [3.663, 10.004, 18.962], [6.249, 8.652, 20.904], [7.215, 2.819, 22.711], [5.952, 6.244, 21.889], [6.798, 2.024, 20.2], [3.386, 7.97, 21.333], [1.793, 2.616, 22.546], [1.687, 9.824, 18.654], [2.545, 0.688, 22.374], [5.867, 8.023, 23.781], [9.853, 5.351, 19.839], [0.752, 7.976, 18.355], [9.56, 2.502, 19.594], [6.187, 0.408, 21.994], [4.427, 4.24, 22.648], [5.56, 0.196, 18.647], [3.315, 6.684, 24.173], [2.741, 4.27, 21.498], [4.384, 8.181, 18.686], [8.459, 8.7, 16.676], [8.35, 9.41, 23.072], [9.694, 0.944, 22.516], [6.17, 0.332, 13.751], [8.706, 2.54, 24.75], [7.118, 6.752, 15.901], [1.642, 5.779, 22.138], [4.262, 1.43, 23.197], [0.382, 4.102, 18.459], [7.987, 1.423, 17.25], [7.983, 1.069, 23.632], [9.963, 9.609, 17.54], [10.075, 9.466, 21.761], [8.108, 4.196, 23.846], [4.399, 5.806, 17.064], [0.868, 0.748, 20.668], [0.581, 4.418, 16.348], [2.265, 7.812, 22.929], [1.26, 9.743, 22.677], [4.464, 4.341, 18.684], [2.358, 5.602, 16.51], [6.636, 9.391, 16.312], [2.442, 9.424, 14.492], [5.802, 4.36, 15.39], [5.687, 2.846, 13.316], [2.055, 7.85, 16.607], [3.674, 5.552, 20.116], [7.408, 8.14, 18.332], [2.598, 2.046, 16.098], [9.59, 2.418, 15.584], [6.124, 0.676, 16.854], [8.962, 8.69, 14.533], [6.931, 1.418, 11.833], [2.424, 2.075, 12.071], [6.285, 8.506, 14.132], [9.722, 6.0, 15.036], [10.299, 0.52, 14.398]]}, "run_times": ["melt and quench of 2 cells with the learned potential PET-MAD, 64 runs (160 atoms): 2,063 to 6,401 s each on 4 vCPUs (AMD EPYC, Intel Xeon).", "r²SCAN relaxation, 127 runs (160 atoms): 87 to 799 s each on 16 vCPUs (AMD EPYC, Intel Xeon).", "HSE06 single point, 4 runs (160 atoms): 402 to 529 s each on 16 vCPUs (AMD EPYC)."]}